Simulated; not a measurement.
{"formula": "Bi4O4ICl3", "space_group": "P4mm", "property": "effective masses", "method": {"name": "r²SCAN+rVV10 without spin–orbit coupling or phonons, as the bare bands' conductivity masses, averaged over each edge's carriers at 300 K", "program": "The DFT code and BoltzTraP2 26.3.1", "known_error": "Without spin–orbit coupling, masses in compounds of Tl, Pb, Bi, Po or At can be far off, and in our tests on two lead chalcogenides were about four times the measured ones or more."}, "notes": ["A carrier's mass is the harmonic mean over directions.", "The distance to the next band is the least at one k-point, among the states within 0.1 eV of the edge.", "Spin–orbit coupling on its heavy atoms can change the masses markedly.", "Values are capped at 50 mₑ. A heavier mass is only rough, and the interpolation's noise can make it far too light.", "The remaining notes are on the crystal's structure and ground state.", "The gap in r²SCAN+rVV10 is typically 20 to 30% too narrow, by our tests.", "With spin–orbit coupling a gap in r²SCAN+rVV10 is usually too narrow, so it needn't be nearer the real one than the gap without."], "caution": "The crystal's structure or ground state is in some doubt; see the notes after the results.", "structure": {"cell": {"a": 3.911, "c": 15.735}, "sites": [["Bi", "1a", 0, 0, 0], ["Bi", "1a", 0, 0, 0.4646], ["Bi", "1b", 0.5, 0.5, 0.1581], ["Bi", "1b", 0.5, 0.5, 0.6232], ["O", "2c", 0.5, 0, 0.0791], ["O", "2c", 0.5, 0, 0.5439], ["I", "1a", 0, 0, 0.742], ["Cl", "1a", 0, 0, 0.2423], ["Cl", "1b", 0.5, 0.5, 0.3805], ["Cl", "1b", 0.5, 0.5, 0.9151]], "relaxed_in": "r²SCAN+rVV10", "starting_structure": "a calculated one, made by putting other elements into a structure from the Materials Project or the Crystallography Open Database and relaxing it with the learned potential PET-OMat"}, "values": {"electron_mass_mₑ": 0.4, "electron_masses_by_direction_mₑ": {"in the ab plane": 0.29, "along c": 1.5}, "electron_density_of_states_mass_mₑ": 0.47, "effective_density_of_conduction_states_at_300_K_per_cm3": 8e+18, "conduction_bottom_at": "Γ", "distance_to_the_next_conduction_band_eV": 0.18, "hole_mass_mₑ": 0.75, "hole_masses_by_direction_mₑ": {"in the ab plane": 0.5, "along c": "over 50"}, "hole_density_of_states_mass_mₑ": 2.4, "effective_density_of_valence_states_at_300_K_per_cm3": 9.1e+19, "valence_top_at": "X", "distance_to_the_next_valence_band_eV": 0.55}, "ground_state": {"method": "r²SCAN+rVV10", "program": "dft", "energy_above_hull_meV_per_atom": 7, "magnetic_order": "none"}, "notes_on_the_results": {"notes": ["Holes, whose edge lies at X: 0.50 mₑ in the ab plane and over 100000 along c, with a harmonic mean of 0.75. Their density-of-states mass, with all bands and valleys, is 2.36 mₑ. At the edge's own wavevector, the next band lies 0.79 eV lower. Among the states within 0.1 eV of the edge, that vertical distance falls to about 0.55 eV.", "The remaining notes are on the crystal's structure and ground state.", "The crystal's relaxation moved far from the starting structure."]}, "run_times": {"this_property": ["r²SCAN+rVV10 single point with band energies, 2 runs (12 atoms, 32 k-points): 7 s (bands at 1 k-point) and 19 s (bands at 40 k-points) on 4 vCPUs (AMD EPYC).", "r²SCAN+rVV10 single point with band energies, 5 runs (12 atoms, 32 k-points): from 11 s (bands at 250 k-points) to 37 s (bands at 120 k-points) on 16 vCPUs (AMD EPYC), summing to 1.9 min.", "BoltzTraP2, band interpolation and Boltzmann transport (12 atoms, 3 bands, 564 irreducible k-points): 11 s on 4 vCPUs (AMD EPYC).", "Together these used 33 vCPU-minutes."]}}